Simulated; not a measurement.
{"formula": "AlVO4", "space_group": "I-4", "property": "point defect", "of": {"defect": "Ni on V's site"}, "method": {"name": "r²SCAN supercell at one k-point, searched from several starting structures in PBEsol, corrected for its size, and set against HSE06's band edges", "program": "VASP 6.6.1, with our DFT code for the band edges and the permittivity, and pydefect 0.10.1 for the correction", "known_error": "Twenty-nine levels of Ti to Cu, nearly all in tetrahedral semiconductors, were 0.2 eV from measured ones on average, but both in gaps of over 3.5 eV were 0.8 too high; formation energies were 0.5 eV off for Schottky and Frenkel pairs, nearly all in halides, and a like calculation of neutral oxygen vacancies was 0.8 eV off."}, "notes": ["Charges from +1 to −3 were calculated, in a supercell of 48 atoms whose images lie 11.1 Å apart. There, at one mean-value k-point, away from Γ, VASP relaxed 22 defect structures with PBEsol, and then, with r²SCAN, the best at each charge that the defect held. A relaxation stops, often at its first step in the second functional, once it is predicted to gain under 4 meV more in the first or 8 meV in the second, and that gain is counted. One that runs out of steps may have up to 50 meV left. The size correction (after Kumagai and Oba) uses a static permittivity of 4.4 to 4.5 by axis.", "Only the nearest neighbours are listed, so longer bonds may be left out.", "The remaining notes are on the crystal's structure and ground state.", "In our tests on thirteen oxides of pentavalent V, the gap in r²SCAN was from 13% narrower than the measured one to 30% wider, and more often wider."], "caution": "Some of these results are doubtful; see the notes after them.", "values": {"stable_charges": null, "transition_levels": null, "formation_energy_with_fermi_level_at_valence_band_top_eV": null, "formation_energy_with_fermi_level_in_mid_gap_eV": null}, "structure": {"cell": {"a": 5.547, "c": 7.937}, "sites": [["Al", "2a", 0, 0, 0], ["V", "2c", 0, 0.5, 0.25], ["O", "8g", 0.0438, 0.2536, 0.1267]], "relaxed_in": "r²SCAN", "starting_structure": "a calculated one from the Open Quantum Materials Database"}, "ground_state": {"method": "r²SCAN", "program": "our DFT code", "energy_above_hull_meV_per_atom": 40, "magnetic_order": "none"}, "notes_on_the_results": {"notes": ["The band edges are HSE06's, by our DFT code, 5.0 eV apart. Aligned by the mean electrostatic potential, HSE06's valence-band top lies 0.74 eV below r²SCAN's, and its conduction-band bottom 0.50 eV above r²SCAN's, whose gap is 3.78 eV with the supercell's settings. Unless it is said below, a deep level stays put while those edges move, so its depth changes by that edge's shift.", "The defect's levels aren't settled, since at a charge of −3 the whole cell rearranged. Started from the same rearrangement, the perfect supercell gains nothing that matters in PBEsol, so the rearrangement is the defect's own, and reaches too far for this cell.", "The study goes on without counting those runs of the defect, so none of the numbers below is settled. That leaves no calculated state at a charge of −3, though one there may be stable. It may lie far lower, so any formation energy below may be far too high, and any charge beyond those that were calculated is a guess. As the Fermi level rises through the gap, the defect's charge goes from +1 to 0, then −1, then −2. (+1/0) lies 0.60 eV above the valence-band top and 4.42 eV below the conduction-band bottom. (0/−1) lies 2.43 eV above the valence-band top and 2.59 eV below the conduction-band bottom. (−1/−2) lies 4.27 eV above the valence-band top and 0.75 eV below the conduction-band bottom.", "At a charge of −2, with three unpaired electrons and 71% of the atoms' spin on one Ni, it has 4 O at 1.83 Å, where V had 4 O at 1.70 Å. At a charge of −1, with four unpaired electrons and 58% of the atoms' spin on one Ni, it has 4 O at 1.78 Å, where V had 4 O at 1.70 Å. At a charge of 0, with five unpaired electrons and 48% of the atoms' spin on one Ni, it has 4 O at 1.75 Å, where V had 4 O at 1.70 Å. At a charge of +1, with four unpaired electrons and 40% of the atoms' spin on one Ni, it has 4 O at 1.73 to 1.90 Å, where V had 4 O at 1.70 Å.", "Formation energy, not settled: 5.52 eV with the Fermi level in mid-gap (5.00 eV at the valence-band top and 2.26 eV at the conduction-band bottom), under the conditions of growth that favour the defect most, with chemical potentials, counted from the elements at 0 K, of −1.75 eV for Ni and −5.92 eV for V, in equilibrium with O₂ gas at 1000 K and 1 bar, solid V₂O₅ from our own calculations and solid NiV₂O₆ from the Materials Project. These energies put the crystal 6 meV per atom above its competing phases of other formulas, which is within the functional's error, so it is taken as level with them, which narrows the chemical potentials' range or fixes them.", "At a charge of 0 the defect can capture an electron from the conduction-band bottom, which frees 2.59 eV. Its luminescence isn't settled, since its levels aren't, so these numbers are only for information. The atoms then move, by 1.7 amu^½ Å in mass-weighted distance, and give 0.70 eV to phonons, so the emission peaks at 1.89 eV. Of that relaxation, 0.36 eV is the correction for the cell's size, mostly for the ions' polarisation beyond it. The motion and its forces are only those within the cell. By the forces that set off that motion, the phonons' mean energy is 96 meV, and so the Huang–Rhys factor is 7.3. That makes the band 0.61 eV wide at half its height in the cold, and 0.62 eV at 300 K. The two states' parabolas cross 1.3 eV up, which is the classical barrier to capture without light. Any error in HSE06's gap passes into these energies.", "At a charge of +1, −1 and −3 at least one starting structure didn't settle, or rearranged the whole cell, and is left out. Where Ni has a partly filled d or f shell, its levels are less sure, since r²SCAN misplaces such a shell.", "These further numbers aren't settled. A state at a charge of −3 isn't counted, since the whole cell rearranged. If it is counted, then by r²SCAN's own states, at +1, 0, −1, −2 and −3, the uncounted state at a charge of −3 misses being stable by 2.21 eV.", "The remaining notes are on the crystal's structure and ground state.", "The crystal's relaxation moved far from the starting structure.", "The crystal lies 40 meV per atom above another structure of this formula, one from the Materials Project in space group P-1."]}, "run_times": {"this_property": ["Our DFT code, r²SCAN single point (6 atoms, 4×4×4 k-mesh): 5 s on 4 vCPUs (AMD EPYC).", "Our DFT code, HSE06 single point with band energies (6 atoms, 4×4×4 k-mesh, bands at 1 k-point): 13 s on 16 vCPUs (AMD EPYC).", "Our DFT code, r²SCAN single point with band energies (6 atoms, 6×6×6 k-mesh, bands at 4 k-points): 6 s on 4 vCPUs (AMD EPYC).", "Our DFT code, r²SCAN DFPT Γ-point phonons, permittivity and Born charges with their ground state (6 atoms, 4×4×4 k-mesh, further k-points of its own for the field's response): 20 s on 4 vCPUs (AMD EPYC).", "pydefect, finite-size charge corrections, 25 runs: 2 to 4 s each on 4 vCPUs (AMD EPYC), summing to 60 s.", "Its runs, timed or not, include those on the perfect crystal, and any on an element, but not those behind its hull of competing phases."]}}